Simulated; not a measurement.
{"formula": "Au3In2", "space_group": "P-3m1", "property": "Bader charges", "method": {"name": "r²SCAN, with Bader's analysis of the density", "program": "our DFT code", "known_error": "In our tests on over 100 crystals, our DFT code's and VASP's mean charges of an element differed by 0.01 e in the median, and by about 0.3 e at most, in perchlorates, where our DFT code's match a calculation with all the electrons."}, "notes": ["Sites are numbered by element in the order of the structure's list, and are given only where an element's atoms differ by 0.05 e or more.", "A Bader charge is not an oxidation state: in a salt it's usually smaller, and in an alloy it also counts how the atoms share the space.", "Our own script averages the atoms' charges, and gives any maximum of the density on a bond between two like atoms of a non-metal or metalloid to those atoms.", "Electrons between the atoms, as in an electride, count as an atom's unless the density has a maximum there.", "The values leave out spin–orbit coupling.", "The remaining notes are on the crystal's structure and ground state.", "A crystal with this formula and space group has been made, but this one began from another, predicted structure, and needn't have the same arrangement of atoms."], "caution": "The crystal's structure or ground state is in some doubt; see the notes after the results.", "values": {"mean_charges_e": {"Au": -0.54, "In": 0.81}, "charges_of_unlike_sites_e": {"Au1": -0.29, "Au2": -0.66}, "mean_basin_volumes_Å3": {"Au": 22.6, "In": 19.1}}, "structure": {"cell": {"a": 4.62, "c": 5.735}, "sites": [["Au", "1a", 0, 0, 0], ["Au", "2d", "1/3", "2/3", 0.194], ["In", "2d", "1/3", "2/3", 0.6787]], "relaxed_in": "r²SCAN", "starting_structure": "a calculated one from the Materials Project"}, "ground_state": {"method": "r²SCAN", "program": "our DFT code", "energy_above_hull_meV_per_atom": 7, "magnetic_order": "none"}, "notes_on_the_results": {"notes": ["The remaining notes are on the crystal's structure and ground state.", "The crystal's relaxation moved far from the starting structure."]}, "run_times": {"this_property": ["Our DFT code, r²SCAN single point with Bader charges (5 atoms, 972 k-points): 17 s on 4 vCPUs (AMD EPYC)."]}}